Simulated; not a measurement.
{"formula": "ScPSe3S", "space_group": "P-1", "property": "effective masses", "method": {"name": "r²SCAN+rVV10 without spin–orbit coupling or phonons, as the bare bands' conductivity masses, averaged over each edge's carriers at 300 K", "program": "The DFT code and BoltzTraP2 26.3.1", "known_error": "In our tests against HSE06 with spin–orbit coupling, r²SCAN's mean masses were 8% off for the electrons of 12 semiconductors and 13% off for the holes of nine, which were mostly too light."}, "notes": ["A carrier's mass is the harmonic mean over directions.", "The distance to the next band is the least at one k-point, among the states within 0.1 eV of the edge.", "Coordinates of k are in the reciprocal axes of the conventional cell.", "The remaining notes are on the crystal's structure and ground state.", "The gap in r²SCAN+rVV10 is typically 20 to 30% too narrow, by our tests."], "caution": "The crystal's structure or ground state is in some doubt; see the notes after the results.", "values": {"electron_mass_mₑ": 0.98, "electron_masses_by_direction_mₑ": {"at 12° from a": 0.57, "at 10° from the normal to the ac plane": 0.93, "at 12° from the normal to the ab plane": 4.8}, "electron_mass_within_layers_mₑ": 0.72, "electron_density_of_states_mass_mₑ": 1.8, "effective_density_of_conduction_states_at_300_K_per_cm3": 6e+19, "conduction_bottom_at": "near k = (0.05, 0.04, 0.25)", "distance_to_the_next_conduction_band_eV": 0.59, "hole_mass_mₑ": 1.2, "hole_masses_by_direction_mₑ": {"at 15° from the normal to the ac plane": 0.53, "at 24° from c": 2.6, "at 18° from a": 5.0}, "hole_mass_within_layers_mₑ": 1.0, "hole_density_of_states_mass_mₑ": 2.0, "effective_density_of_valence_states_at_300_K_per_cm3": 7e+19, "valence_top_at": "zone-boundary point k = (0.5, 0, 0)", "distance_to_the_next_valence_band_eV": 0.32}, "structure": {"cell": {"a": 6.48, "b": 6.682, "c": 6.927, "alpha": 84.7, "beta": 88.02, "gamma": 80.59}, "sites": [["Sc", "2i", 0.2011, 0.1986, 0.0659], ["P", "2i", 0.3123, 0.7652, 0.8136], ["Se", "2i", 0.0771, 0.0421, 0.7405], ["Se", "2i", 0.4099, 0.2683, 0.373], ["Se", "2i", 0.4096, 0.7825, 0.1144], ["S", "2i", 0.1223, 0.5477, 0.8011]], "relaxed_in": "r²SCAN+rVV10", "starting_structure": "a calculated one from the Open Quantum Materials Database"}, "ground_state": {"method": "r²SCAN+rVV10", "program": "dft", "energy_above_hull_meV_per_atom": 8, "magnetic_order": "none"}, "notes_on_the_results": {"notes": ["The remaining notes are on the crystal's structure and ground state.", "Another structure of this formula, one from OQMD in space group P-1 too but with its atoms arranged differently, lies 7 meV per atom below the crystal."]}, "run_times": {"this_property": ["r²SCAN+rVV10 single point with band energies, 5 runs (12 atoms, 36 k-points): from 13 s (bands at 92 k-points) to 27 s (bands at 320 k-points) on 16 vCPUs (AMD EPYC), summing to 93 s.", "r²SCAN+rVV10 single point with band energies (12 atoms, 36 k-points, bands at 1 k-point): 11 s on 4 vCPUs (AMD EPYC).", "BoltzTraP2, band interpolation and Boltzmann transport (12 atoms, 3 bands, 605 irreducible k-points): 6 s on 4 vCPUs (AMD EPYC).", "Together these used 26 vCPU-minutes."]}}